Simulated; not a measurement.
{"formula": "La2AuSn2", "space_group": "C2/m", "property": "electric field gradients and quadrupole couplings", "method": {"name": "r²SCAN", "program": "dft", "known_error": "These runs use the DFT code's usual PAW data, as the ground state did."}, "notes": ["The gradients are for atoms at rest. Vzz is the tensor's principal value of largest size. A coupling is the size of eQVzz/h, for the isotope's tabulated quadrupole moment Q (Stone, IAEA, INDC(NDS)-0833, 2021). A site's number counts its element's sites in the structure's order.", "Spin–orbit coupling is left out, which can move the gradients at and beside Au and Sn. In our tests it moved some heavy elements' by next to nothing, and Bi's in Bi₂Se₃ by over half.", "The gradients are those of the magnetic state, whose order, uneven filling of the orbitals or slight distortion can give a site a gradient or an asymmetry that the structure's symmetry forbids. Where it makes a site's atoms differ, the largest is given. An NQR line leaves out the hyperfine field of that order, which would split it.", "The remaining notes are on the crystal's structure and ground state.", "r²SCAN can give a metal moments that are too large, or that the real one lacks, and can choose the wrong order."], "caution": "Some of these results are doubtful; see the notes after them.", "structure": {"cell": {"a": 11.612, "b": 4.766, "c": 11.561, "beta": 117.91}, "sites": [["La", "4i", 0.0101, 0, 0.3299], ["La", "4i", 0.1858, 0, 0.1079], ["Au", "4i", 0.277, 0, 0.66], ["Sn", "4i", 0.3537, 0, 0.4425], ["Sn", "4i", 0.4756, 0, 0.1169]], "relaxed_in": "r²SCAN", "starting_structure": "a calculated one from the Alexandria database"}, "values": {"sites": {"La1": {"Vzz_1e21_V_per_m2": 3.79, "asymmetry": 0.86, "isotope": "139La", "quadrupole_coupling_size_MHz": 18.9, "highest_NQR_line_MHz": 3.73}, "La2": {"Vzz_1e21_V_per_m2": -3.17, "asymmetry": 0.48, "isotope": "139La", "quadrupole_coupling_size_MHz": 15.8, "highest_NQR_line_MHz": 3.3}, "Au": {"Vzz_1e21_V_per_m2": 10.7, "asymmetry": 0.13, "Vzz_axis": "towards a neighbouring Sn", "isotope": "197Au", "quadrupole_coupling_size_MHz": 142, "highest_NQR_line_MHz": 71.2}, "Sn1": {"Vzz_1e21_V_per_m2": 16.6, "asymmetry": 0.33}, "Sn2": {"Vzz_1e21_V_per_m2": -14.9, "asymmetry": 0.93}}}, "ground_state": {"method": "r²SCAN", "program": "dft", "energy_above_hull_meV_per_atom": 36, "magnetic_order": "ferromagnetic", "kind_of_order_is_decided_in_this_method": false}, "notes_on_the_results": {"notes": ["By Löwdin's projections in the DFT code, Au's d orbitals hold 9.60 electrons, and dxy + dx²−y² − (dxz + dyz)/2 − dz² is −0.03, with z along the axis of Vzz. These counts move charge from anions to cations, so they compare only between sites with like neighbours, and to about 0.03 electron. A positive imbalance makes Vzz more positive, but uneven p orbitals, which aren't counted, often outweigh it.", "The gradient at Au is less sure than the known error says. Those of linear gold(I) were 11 to 38% too small, and those of square-planar gold(III) up to 1.9 mm/s off, most of all where the measured one is near zero.", "At La1, La2, Sn1 and Sn2, a coarser mesh of k-points may change the gradient by up to a quarter, or by 0.04 × 10²¹ V/m² where it is small.", "Where the asymmetry is near 1, Vzz's sign and axis say little.", "The remaining notes are on the crystal's structure and ground state.", "The magnetic order is undecided, since the lowest states are too close to rank with confidence."]}, "run_times": {"this_property": ["r²SCAN single point with electric field gradients (10 atoms, 1,512 k-points, spin-polarised): 7.9 min on 16 vCPUs (Intel Xeon).", "r²SCAN single point with electric field gradients on a coarser k-mesh as a check (10 atoms, 800 k-points, spin-polarised): 4.8 min on 16 vCPUs (Intel Xeon).", "r²SCAN single point (10 atoms, 484 k-points, spin-polarised): 1.9 min on 16 vCPUs (AMD EPYC).", "Together these used 3.9 vCPU-hours."]}}